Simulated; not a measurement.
{"formula": "Ti8AlSb2", "space_group": "C2/m", "property": "Mössbauer parameters", "of": {"nucleus": "121Sb"}, "method": {"name": "r²SCAN", "program": "dft", "known_error": "In our tests its isomer shifts missed 16 measured ones by 0.5 mm/s on average, and its quadrupole couplings missed 83 measured ones of various elements, three of them Sb's, by 10% in the median."}, "notes": ["The parameters are for atoms at rest. Velocities are for the γ ray of 37.13 keV. The coupling is eQVzz, for the ground level's tabulated quadrupole moment Q of −543 mb (Stone, IAEA, INDC(NDS)-0833, 2021).", "The hyperfine field rests on the calculated magnetic order, leaves out its orbital and dipolar parts, and isn't given as a value. At Sb in Pd₂MnSb it was 15% too large (Phys. Rev. C 13, OSTI 7362589).", "The isomer shift is against InSb, from the density at the nucleus by a straight line that is fitted to the measured shifts of 16 sites. In our tests that line put InSb itself at +0.47 mm/s, and not at zero. How well it ranks similar crystals hasn't been tested.", "Spin–orbit coupling is left out, which can move the gradients at and beside Sb. In our tests it moved some heavy elements' by next to nothing, and Bi's in Bi₂Se₃ by over half.", "The gradients are those of the magnetic state, whose order, uneven filling of the orbitals or slight distortion can give a site a gradient or an asymmetry that the structure's symmetry forbids.", "The remaining notes are on the crystal's structure and ground state.", "r²SCAN can give a metal moments that are too large, or that the real one lacks, and can choose the wrong order."], "caution": "The crystal's structure or ground state is in some doubt; see the notes after the results.", "structure": {"cell": {"a": 15.623, "b": 3.877, "c": 7.027, "beta": 110.88}, "sites": [["Ti", "4i", 0.0785, 0, 0.4465], ["Ti", "4i", 0.1738, 0, 0.9237], ["Ti", "4i", 0.359, 0, 0.7928], ["Ti", "4i", 0.4588, 0, 0.241], ["Al", "2a", 0, 0, 0], ["Sb", "4i", 0.2929, 0, 0.3363]], "relaxed_in": "r²SCAN", "starting_structure": "a calculated one from the Alexandria database"}, "values": {"sites": {"Sb": {"isomer_shift_mm_per_s": 1.89, "quadrupole_coupling_mm_per_s": -2.63, "Vzz_1e21_V_per_m2": 6.01, "asymmetry": 0.2, "Vzz_axis": "towards a neighbouring Ti", "contact_hyperfine_field_T": null}}}, "ground_state": {"method": "r²SCAN", "program": "dft", "energy_above_hull_meV_per_atom": 71, "magnetic_order": "antiferromagnetic"}, "notes_on_the_results": {"notes": ["At Sb the calculation gives a contact hyperfine field of size 3.4 T.", "By Löwdin's projections, Sb's valence shell holds 1.56 s and 3.92 p electrons, of which the p orbital along the axis of Vzz holds 1.28 electrons, and the two across it 1.32 each on average. These counts move charge from anions to cations, so they compare only between sites with like neighbours, and to about 0.03 electron. In our tests an imbalance of under 0.2 electron followed the gradient poorly. In a few test crystals an s electron was worth about −19 mm/s of shift, and a p electron +1.", "The remaining notes are on the crystal's structure and ground state.", "In its magnetic order, a distortion strains the crystal by up to 0.3% and shifts atoms by up to 0.01 Å, which is averaged out in the structure that is given."]}, "run_times": {"this_property": ["r²SCAN single point with electric field gradients, 2 runs (22 atoms, spin-polarised): 82 s (245 k-points) and 10 min (504 k-points) on 16 vCPUs.", "r²SCAN single point (22 atoms, 240 k-points, spin-polarised): 4.3 min on 16 vCPUs (Intel Xeon).", "Together these used 4.3 vCPU-hours."]}}